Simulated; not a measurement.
{"formula": "Li4US5", "space_group": "I4/m", "property": "relaxed structure and formation energy", "method": {"name": "r²SCAN", "program": "dft", "known_error": "On compounds of Pa to Cm in our tests, with or without rVV10, it missed over 50 measured formation enthalpies by 0.07 to 0.08 eV per atom and 147 volumes by 2.2% on average. Its competing phases and elements may have used any of our builds. Put on one zero, their energies agreed within 0.13 meV per atom in nine of ten, but about one magnetic run in fifty ended in another state."}, "notes": ["A learned potential took the relaxation's first steps, and DFT finished it. No distortion of lower symmetry was looked for, except any that an order of spins or orbitals brings, so the crystal may be unstable against one.", "The values with spin–orbit coupling rest on a further run, with no atom moved. All the others leave it out. With Pa to Cm we haven't tested the coupling's effect on the formation energy against measurement, and it can differ much between functionals and between programs.", "The hull is built from a list of measured and predicted phases of these elements, in the same method. Most of those were relaxed by a learned potential and then loosely by DFT, which in a few left the potential's cell as it was.", "In our tests the cohesive energies of Th to Cm missed by up to 1 eV per atom.", "A label such as S1 counts that element's sites, in the structure's order.", "The formation energy is relative to bcc Li, α-U and orthorhombic S₈.", "Our list of phases has no other structure of this formula, so none was compared.", "Uranium has no stable isotope, so this crystal is radioactive.", "The gap in r²SCAN is typically 20 to 30% too narrow, by our tests.", "With spin–orbit coupling a gap in r²SCAN is usually too narrow, so it needn't be nearer the real one than the gap without."], "structure": {"cell": {"a": 8.292, "c": 5.298}, "sites": [["Li", "8h", 0.199, 0.3897, 0], ["U", "2a", 0, 0, 0], ["S", "2b", 0, 0, 0.5], ["S", "8h", 0.0896, 0.7118, 0]], "relaxed_in": "r²SCAN", "before_relaxation": {"source": "a calculated one from the Alexandria database", "space_group": "I4/m", "cell": {"a": 8.306, "c": 5.309}, "sites": [["Li", "8h", 0.1994, 0.3909, 0], ["U", "2a", 0, 0, 0], ["S", "2b", 0, 0, 0.5], ["S", "8h", 0.0898, 0.7113, 0]]}}, "values": {"formation_energy_eV_per_atom": -1.481, "energy_above_hull_meV_per_atom": 22, "cohesive_energy_eV_per_atom": 4.14, "band_gap_eV": 1.15, "gap_is_direct": false, "least_direct_gap_eV": 1.18, "density_g_per_cm3": 3.88, "volume_Å3_per_atom": 18.21, "magnetic_order": "none", "formation_energy_with_spin_orbit_eV_per_atom": -1.497, "band_gap_with_spin_orbit_eV": 0.93, "least_direct_gap_with_spin_orbit_eV": 0.97, "dimensions_of_bonding": 3, "is_polar": false, "nearest_neighbours_Å": {"U–S": 2.5, "Li–S": 2.54}, "neighbours": {"Li": "6 S at 2.54 to 2.82 Å [LiS₆ octahedron, uneven bonds, angles 87 to 94°]", "U": "6 S (4 at 2.50 and 2 at 2.65 Å) [US₆ octahedron]", "S1": "2 U at 2.65 Å and 4 Li at 2.66 Å", "S2": "1 U at 2.50 Å and 5 Li at 2.54 to 2.82 Å"}, "shortest_distances_of_other_pairs_Å": {"Li–Li": 3.62, "Li–U": 3.63}, "lowest_mixture_of_other_formulas": [{"formula": "Li3US4", "space_group": "P2/c", "share_of_atoms": 0.8, "formation_energy_eV_per_atom": -1.596, "structure_is_by_analogy": true}, {"formula": "Li2S", "space_group": "Fm-3m", "share_of_atoms": 0.15, "formation_energy_eV_per_atom": -1.511, "structure_is_from": "the Materials Project"}, {"formula": "S", "share_of_atoms": 0.05}], "energy_above_that_mixture_meV_per_atom": 22}, "notes_on_the_results": {"notes": ["Through its 6 S, Li shares edges with 9 Li and 3 U, and corners with 5 Li (Li–S–Li 171 to 180°) and 1 U. Through its 6 S, U shares edges with 12 Li, and corners with 4 Li and 2 U (U–S–U 180°).", "The relaxed crystal is itself among the listed phases, one from Alexandria.", "No moments survive from a start with parallel spins.", "The band gap is indirect, from a point near k = (0.08, 0.59, 0.03) to the zone-boundary point k = (0.5, 0, 0.5). The least direct gap lies at a point near k = (0.08, 0.6, 0.02). Here k is in the reciprocal axes of the conventional cell."]}, "run_times": {"relaxation_and_ground_state": ["The learned potential PET-OMat, first guess at the structure, which DFT may not use (10 atoms): 7 s on 4 vCPUs (Intel Xeon).", "r²SCAN single point, 3 runs (10 atoms): from 5 s (32 k-points) to 8 s (256 k-points) on 4 vCPUs (AMD EPYC), summing to 21 s.", "r²SCAN relaxation (10 atoms, 48 k-points, 5 steps): 16 s on 4 vCPUs (AMD EPYC).", "r²SCAN single point with band energies, 3 runs (10 atoms, 45 k-points): from 7 s (bands at 45 k-points) to 9 s (bands at 62 k-points) on 4 vCPUs (AMD EPYC), summing to 24 s.", "r²SCAN+SOC single point with band energies (10 atoms, 32 k-points, bands at 11 k-points): 9 s on 4 vCPUs (AMD EPYC).", "r²SCAN+SOC single point with band energies (10 atoms, 32 k-points, with a search for the band edges over many further k-points): 6 s on 16 vCPUs (Intel Xeon).", "Together these used 6.7 vCPU-minutes."]}}